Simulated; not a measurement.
{"formula": "CaFeSi2O6", "space_group": "P-1", "property": "the elastic constants, and the bulk, shear and Young's moduli", "method": {"name": "small strains, starting from the crystal as relaxed in vdW-DF-cx", "program": "VASP 6.6.1", "run_in": "vdW-DF-cx", "as_run": ["VASP strained the relaxed crystal, in vdW-DF-cx."], "in_general": "The cell is strained slightly along each independent direction, its atoms are relaxed, and the elastic constants are read from the stresses, in the ground state's own method and magnetic order. The moduli are Hill's means for a dense polycrystal at 0 K. They say how a perfect crystal gives at first, and nothing of when it yields or breaks. Our DFT code, VASP or ABINIT gives the forces and stresses, and our own scripts fit the constants to them. Outside our DFT code they also relax the atoms, and they correct VASP's stress for its cutoff."}, "notes": ["VASP strained the relaxed crystal, in vdW-DF-cx."], "structure": {"cell": {"a": 5.194, "b": 6.62, "c": 6.682, "alpha": 83.15, "beta": 80.83, "gamma": 78.36}, "sites": [["Ca", "2i", 0.2404, 0.1929, 0.2983], ["Fe", "2i", 0.2857, 0.5801, 0.9238], ["Si", "2i", 0.2323, 0.1188, 0.8103], ["Si", "2i", 0.2693, 0.6946, 0.3921], ["O", "2i", 0.0103, 0.8793, 0.3296], ["O", "2i", 0.1421, 0.2945, 0.9693], ["O", "2i", 0.1807, 0.6184, 0.6242], ["O", "2i", 0.3372, 0.5225, 0.2293], ["O", "2i", 0.3365, 0.8845, 0.8977], ["O", "2i", 0.4846, 0.1712, 0.6278]], "relaxed_in": "vdW-DF-cx", "starting_structure": "a measured one from the Crystallography Open Database"}, "values": {"bulk_modulus_in_GPa": 120, "shear_modulus_in_GPa": 62, "Young's_modulus_in_GPa": 159}, "notes_on_the_results": {"notes": ["Elastic constants in GPa (atoms relaxed under strains of about 1%, x along a and y in the plane of a and b): C₁₁ = 222, C₁₂ = 72.9, C₁₃ = 69.5, C₂₂ = 223, C₂₃ = 86.3, C₃₃ = 199, C₄₄ = 56.3, C₅₅ = 61.3, C₆₆ = 64.2, C₁₄ = 2.7, C₁₅ = −19.3, C₁₆ = −15.5, C₂₄ = 11.8, C₂₅ = −2.5, C₂₆ = 4.7, C₃₄ = 19.1, C₃₅ = −6.5, C₃₆ = −4.2, C₄₅ = 0.6, C₄₆ = 0.3, C₅₆ = −8.6.", "A polycrystal, by Hill's mean: bulk modulus 120 GPa, shear modulus 62.4 GPa, Young's modulus 159 GPa, Poisson's ratio 0.28."]}, "run_times": {"this_calculation": ["The learned potential PET-OMat, finite-difference Hessian to precondition DFT's relaxation, 13 runs (40 atoms): 11 to 14 s each on 4 vCPUs (Intel Xeon), summing to 2.7 min.", "VASP, vdW-DF-cx relaxation in a fixed cell for the elastic constants, 13 runs (40 atoms, 128 k-points, spin-polarised): from 39 min (2 steps) to 3.3 h (5 steps) on 32 vCPUs, summing to 20 h.", "Together these used 645 vCPU-hours."]}}